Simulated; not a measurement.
{"formula": "MnInSn2S5", "space_group": "P2_1", "property": "band gap", "method": {"name": "HSE06, without phonons or spin–orbit coupling, but for the values that name the coupling", "program": "dft", "known_error": "In our tests on 44 magnetic insulators of 3d metals, HSE06 missed the measured gap, mostly an edge of absorption, by 0.7 eV on average, and was usually too wide."}, "notes": ["Whether the gap is direct is judged in the zone of the magnetic cell, which is twice as large as the crystal's primitive cell and folds its bands.", "HSE06 can hold up moments and open a false gap in a compound that is really a metal, as many with one d electron or a mixed valence are.", "That is with the moments along c, and is only an estimate, since a magnet's band edges may be other states in the two methods.", "The remaining notes are on the crystal's structure and ground state.", "r²SCAN+rVV10 can choose the wrong magnetic order, or give one to a crystal that really has none."], "values": {"band_gap_eV": 0.61, "gap_type": "indirect", "least_direct_gap_eV": 0.65, "band_gap_with_spin_orbit_eV": 0.6}, "structure": {"cell": {"a": 3.763, "b": 13.589, "c": 8.516, "beta": 96.21}, "sites": [["Mn", "2a", 0.201, 0, 0.3165], ["In", "2a", 0.3214, 0.3311, 0.8965], ["Sn", "2a", 0.0934, 0.668, 0.8284], ["Sn", "2a", 0.1866, 0.5224, 0.3141], ["S", "2a", 0.1755, 0.6956, 0.1278], ["S", "2a", 0.1793, 0.9589, 0.0509], ["S", "2a", 0.2733, 0.1103, 0.5274], ["S", "2a", 0.2946, 0.4037, 0.6096], ["S", "2a", 0.4183, 0.2895, 0.2078]], "relaxed_in": "r²SCAN+rVV10", "starting_structure": "a calculated one from the Alexandria database"}, "ground_state": {"method": "r²SCAN+rVV10", "program": "dft", "energy_above_hull_meV_per_atom": 110, "band_gap_eV": 0.37, "band_gap_with_spin_orbit_eV": 0.37, "magnetic_order": "antiferromagnetic"}, "notes_on_the_results": {"notes": ["The gap with spin–orbit coupling is HSE06's, less the 0.01 eV that the coupling takes from the gap in r²SCAN+rVV10 on this structure.", "The remaining notes are on the crystal's structure and ground state.", "The crystal's relaxation began in space group Cmc2_1 with 18 atoms in the primitive cell, and didn't keep that symmetry."]}, "run_times": {"this_property": ["HSE06 single point with band energies (36 atoms, 8 k-points, bands at 7 k-points, spin-polarised): 2.7 min on 32 vCPUs (Intel Xeon).", "PBEsol+U single point (36 atoms, 4 k-points, spin-polarised): 46 s on 4 vCPUs (Intel Xeon).", "PBEsol+U single point (36 atoms, 4 k-points, spin-polarised): 16 s on 16 vCPUs (Intel Xeon).", "PBEsol+U search for the lowest filling of the orbitals (36 atoms, 4 k-points, spin-polarised, light settings): 50 s on 4 vCPUs (Intel Xeon).", "HSE06 single point with band energies (36 atoms, 8 k-points, bands at 7 k-points, spin-polarised): 34 min on 32 vCPUs (Intel Xeon).", "Together these used 20 vCPU-hours."]}}